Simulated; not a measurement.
{"formula": "C12H14Br2I4N2Pb", "space_group": "P2_1/c", "property": "orbital make-up of the electronic states", "method": {"name": "r²SCAN+rVV10, with Löwdin's projections of the states", "program": "our DFT code", "known_error": "In our tests on 61 crystals, our DFT code and VASP agreed within 0.05 eV on a centre and 1 point on a share nine times in ten, but another choice of orbitals often changes a share by 10 to 60% of itself, and typically moves a centre by 0.1 eV, or by 0.3 for an early metal's d and 0.7 for a metal's p."}, "notes": ["Our DFT code projects the states on free atoms' orbitals, made orthogonal by Löwdin's method, and our own script averages over energy, so counts and shares are approximate.", "A shell's centre is the mean energy of the middle 80% of its filled states, over all its element's atoms, and its marks are the means around their 10% and 90% points. Its count includes its share of the bonds, so a formally empty shell has one too.", "Energies are from the valence-band top, and states are counted down to −12 eV, or −17 for Pb 6s. A shell may have gaps between its marks, so its centre is a mean and needn't be a level. Weight in a distant band can pull a mark far out, and the centre too.", "The shares of the highest filled and the lowest empty state are means over any states that are degenerate with them. Those within 0.3 eV can differ, since a flatter band nearby can outweigh that state.", "The rest of the states lies in shells that aren't named, such as most elements' outer s, or in no orbital, as between the atoms.", "These states are calculated without spin–orbit coupling, which would split Br 4p, I 5p and Pb 6p.", "The remaining notes are on the crystal's structure and ground state.", "Without spin–orbit coupling, the gap in r²SCAN+rVV10 of a halide of Tl or Pb is typically about 10% too narrow.", "With spin–orbit coupling a gap in r²SCAN+rVV10 is usually too narrow, so it needn't be nearer the real one than the gap without."], "caution": "Some of these results are doubtful; see the notes after them.", "values": {"filled_shells": {"N 2p": {"electrons_per_atom": 3.8, "centre_eV": -9.04, "lower_mark_eV": -10.5, "upper_mark_eV": -6.2}, "H 1s": {"electrons_per_atom": 0.6, "centre_eV": -7.18, "lower_mark_eV": -10.5, "upper_mark_eV": -3.8}, "Pb 6s": {"electrons_per_atom": 2.0, "centre_eV": -6.88, "lower_mark_eV": -9.1, "upper_mark_eV": -1.3}, "Pb 6p": {"electrons_per_atom": 1.6, "centre_eV": -3.23, "lower_mark_eV": -11.2, "upper_mark_eV": -1.7}, "C 2p": {"electrons_per_atom": 2.8, "centre_eV": -5.3, "lower_mark_eV": -10.1, "upper_mark_eV": -1.5}, "I 5p": {"electrons_per_atom": 5.5, "centre_eV": -1.29, "lower_mark_eV": -2.5, "upper_mark_eV": -0.6}, "Br 4p": {"electrons_per_atom": 5.0, "centre_eV": -2.68, "lower_mark_eV": -5.8, "upper_mark_eV": -1.1}}, "shares_within_0.3_eV_of_the_valence_band_top_percent": {"I 5p": 78, "Pb 6s": 17, "C 2p": 2, "Pb 6p": 1, "H 1s": 1, "the rest": 1}, "shares_within_0.3_eV_of_the_conduction_band_bottom_percent": {"Pb 6p": 76, "I 5p": 10, "H 1s": 1, "the rest": 12}, "shares_of_the_highest_filled_state_percent": {"I 5p": 77, "Pb 6s": 21, "C 2p": 1, "the rest": 1}, "shares_of_the_lowest_empty_state_percent": {"Pb 6p": 79, "I 5p": 8, "H 1s": 1, "the rest": 11}}, "structure": {"cell": {"a": 15.439, "b": 8.04, "c": 9.081, "beta": 99.83}, "sites": [["N", "4e", 0.1817, 0.0046, 0.4656], ["H", "4e", 0.1324, 0.5625, 0.0023], ["H", "4e", 0.1698, 0.1297, 0.4839], ["H", "4e", 0.1775, 0.5103, 0.8516], ["H", "4e", 0.2361, 0.0347, 0.7585], ["H", "4e", 0.3164, 0.6203, 0.8493], ["H", "4e", 0.386, 0.5174, 0.3957], ["H", "4e", 0.4669, 0.6745, 0.9873], ["Pb", "2a", 0, 0, 0], ["C", "4e", 0.2689, 0.5395, 0.0467], ["C", "4e", 0.2865, 0.5119, 0.1995], ["C", "4e", 0.3317, 0.5997, 0.9689], ["C", "4e", 0.3706, 0.5415, 0.2768], ["C", "4e", 0.4161, 0.6297, 0.046], ["C", "4e", 0.4345, 0.5979, 0.1982], ["I", "4e", 0.0394, 0.6712, 0.1977], ["I", "4e", 0.2052, 0.0758, 0.0805], ["Br", "4e", 0.4477, 0.1231, 0.2011]], "relaxed_in": "r²SCAN+rVV10", "starting_structure": "a measured one from the Crystallography Open Database"}, "ground_state": {"method": "r²SCAN+rVV10", "program": "our DFT code", "energy_above_hull_meV_per_atom": 166, "magnetic_order": "none"}, "notes_on_the_results": {"notes": ["What a shell has below the lowest energy that is counted, as in the 2s bands of N, O and F, is left out, so its count can be short. That limit may run through a band here, so the marks and centres of N 2p, H 1s, Pb 6p and C 2p may depend on it.", "The remaining notes are on the crystal's structure and ground state.", "The ground state's band edges weren't searched for again with spin–orbit coupling, so its gap with that may be too wide."]}, "run_times": {"this_property": ["Our DFT code, r²SCAN+rVV10 single point with density of states (70 atoms, 3×3×3 k-mesh, 196-point k-mesh for the density of states): 4.1 min on 16 vCPUs (AMD EPYC)."]}}